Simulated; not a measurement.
{"formula": "Ir2Al5", "space_group": "Cccm", "property": "electric field gradients and quadrupole couplings", "method": {"name": "r²SCAN", "program": "dft", "known_error": "These runs use's own PAW data, which differ from the ground state's."}, "notes": ["The gradients are for atoms at rest. Vzz is the tensor's principal value of largest size. A coupling is the size of eQVzz/h, for the isotope's tabulated quadrupole moment Q (Stone, IAEA, INDC(NDS)-0833, 2021). A site's number counts its element's sites in the structure's order.", "Spin–orbit coupling is left out, which can move the gradients at and beside Ir. In our tests it moved some heavy elements' by next to nothing, and Bi's in Bi₂Se₃ by over half."], "caution": "Some of these results are doubtful; see the notes after them.", "values": {"sites": {"Ir": {"Vzz_1e21_V_per_m2": -9.58, "asymmetry": 0.77, "Vzz_axis": "at 35° to its shortest bond (to Al)", "isotope": "191Ir", "quadrupole_coupling_size_MHz": 189, "highest_NQR_line_MHz": 103}, "Al1": {"Vzz_1e21_V_per_m2": 0.51, "asymmetry": 0.17, "isotope": "27Al", "quadrupole_coupling_size_MHz": 1.82, "highest_NQR_line_MHz": 0.543}, "Al2": {"Vzz_1e21_V_per_m2": 4.08, "asymmetry": 0.92, "isotope": "27Al", "quadrupole_coupling_size_MHz": 14.5, "highest_NQR_line_MHz": 3.87}, "Al3": {"Vzz_1e21_V_per_m2": -2.58, "asymmetry": 0.29, "isotope": "27Al", "quadrupole_coupling_size_MHz": 9.13, "highest_NQR_line_MHz": 2.7}}}, "structure": {"cell": {"a": 6.457, "b": 12.117, "c": 5.343}, "sites": [["Ir", "8l", 0.2405, 0.3742, 0], ["Al", "4a", 0, 0, 0.25], ["Al", "8h", 0, 0.2356, 0.25], ["Al", "8l", 0.1497, 0.5777, 0]], "relaxed_in": "r²SCAN", "starting_structure": "a calculated one from the Alexandria database"}, "ground_state": {"method": "r²SCAN", "program": "dft", "energy_above_hull_meV_per_atom": 58, "magnetic_order": "none"}, "notes_on_the_results": {"notes": ["By Löwdin's projections in the DFT code, Ir's d orbitals hold 8.22 electrons, and dxy + dx²−y² − (dxz + dyz)/2 − dz² is −0.04, with z along the axis of Vzz. These counts move charge from anions to cations, so they compare only between sites with like neighbours, and to about 0.03 electron. A positive imbalance makes Vzz more positive, but uneven p orbitals, which aren't counted, often outweigh it.", "The gradient at Ir is less sure than the known error says.", "At Al1, Al2 and Al3, a coarser mesh of k-points may change the gradient by up to a quarter, or by 0.04 × 10²¹ V/m² where it is small.", "Where the asymmetry is near 1, Vzz's sign and axis say little.", "The remaining notes are on the crystal's structure and ground state.", "The crystal lies 58 meV per atom above another structure of this formula, one built by analogy with a form of Rh₂Al₅, in space group P6_3/mmc."]}, "run_times": {"this_property": ["r²SCAN single point with electric field gradients (14 atoms, 864 k-points): 35 s on 4 vCPUs (Intel Xeon).", "r²SCAN single point with electric field gradients on a coarser k-mesh as a check (14 atoms, 420 k-points): 22 s on 4 vCPUs (Intel Xeon).", "r²SCAN single point (14 atoms, 420 k-points): 6 s on 16 vCPUs (AMD EPYC).", "Together these used 5.4 vCPU-minutes."]}}